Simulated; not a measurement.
{"formula": "CuMg4O5", "space_group": "I4/mmm", "property": "relaxed structure and formation energy", "method": {"name": "r²SCAN+U (U = 3 eV on Cu)", "program": "dft", "known_error": "On oxides, oxysalts and halides of mono- and divalent Cu in our tests, each left out of the fit of its elements' energies, it missed measured formation enthalpies by 0.02 eV per atom on average. Its competing phases and elements may have used one too. Put on one zero, their energies agreed within 0.13 meV per atom in nine of ten, but about one magnetic run in fifty ended in another state."}, "notes": ["A learned potential took the relaxation's first steps, and DFT finished it. No distortion of lower symmetry was looked for, except any that an order of spins or orbitals brings, so the crystal may be unstable against one.", "The hull is built from a list of measured and predicted phases of these elements, in the same method. Most of those were relaxed by a learned potential and then loosely by DFT, which in a few left the potential's cell as it was.", "The energies of the metals with a U, and of O₂, F₂ and Cl₂, each have a shift that is fitted to measured formation enthalpies.", "The states at the Fermi level are averaged over about 0.1 eV.", "A label such as Mg1 counts that element's sites, in the structure's order.", "The formation energy is relative to Cu's fitted energy, hcp Mg and O₂'s fitted energy.", "The relaxed crystal is itself among the listed phases, one from the Materials Project.", "r²SCAN+U can choose the wrong magnetic order, or give one to a crystal that really has none."], "caution": "Some of these results are doubtful; see the notes after them.", "values": {"formation_energy_eV_per_atom": -2.558, "energy_above_hull_meV_per_atom": 42, "band_gap_eV": 0.0, "states_at_fermi_level_per_eV_per_atom": 0.06, "unenhanced_sommerfeld_coefficient_mJ_per_K2_per_mol_of_atoms": 0.14, "density_g_per_cm3": 4.28, "volume_Å3_per_atom": 9.33, "magnetic_order": "ferromagnetic", "kind_of_order_is_decided_in_this_method": false, "net_moment_μB_per_formula_unit": 1.0, "dimensions_of_bonding": 3, "is_polar": false, "nearest_neighbours_Å": {"Mg–O": 2.01, "Cu–O": 2.04}, "neighbours": {"Cu": "6 O (2 at 2.04 and 4 at 2.13 Å) [CuO₆ octahedron]", "Mg1": "6 O (1 at 2.08, 1 at 2.09 and 4 at 2.13 Å) [MgO₆ octahedron]", "Mg2": "6 O (1 at 2.01, 1 at 2.11 and 4 at 2.13 Å) [MgO₆ octahedron]", "O1": "2 Mg at 2.01 Å and 4 Cu at 2.13 Å", "O2": "1 Cu at 2.04 Å and 5 Mg (1 at 2.08 and 4 at 2.13 Å)", "O3": "6 Mg (1 at 2.09, 1 at 2.11 and 4 at 2.13 Å)"}, "shortest_distances_of_other_pairs_Å": {"Cu–Mg": 2.92, "Mg–Mg": 2.98, "Cu–Cu": 3.01}, "lowest_mixture_of_other_formulas": [{"formula": "MgO", "space_group": "Fm-3m", "share_of_atoms": 0.8, "formation_energy_eV_per_atom": -3.047, "structure_is_from": "the Materials Project"}, {"formula": "CuO", "space_group": "C2/c", "share_of_atoms": 0.2, "formation_energy_eV_per_atom": -0.813, "structure_is_from": "the Materials Project"}], "energy_above_that_mixture_meV_per_atom": 42}, "structure": {"cell": {"a": 3.007, "c": 20.64}, "sites": [["Cu", "2a", 0, 0, 0], ["Mg", "4e", 0, 0, 0.1996], ["Mg", "4e", 0, 0, 0.4028], ["O", "2b", 0, 0, 0.5], ["O", "4e", 0, 0, 0.0987], ["O", "4e", 0, 0, 0.3007]], "relaxed_in": "r²SCAN+U (U = 3 eV on Cu)", "before_relaxation": {"source": "a calculated one from the Materials Project", "space_group": "I4/mmm", "cell": {"a": 3.008, "c": 21.255}, "sites": [["Cu", "2a", 0, 0, 0], ["Mg", "4e", 0, 0, 0.2003], ["Mg", "4e", 0, 0, 0.4011], ["O", "2b", 0, 0, 0.5], ["O", "4e", 0, 0, 0.1008], ["O", "4e", 0, 0, 0.3001]]}}, "notes_on_the_results": {"notes": ["Another structure of this formula, one from the Materials Project in space group C2/m, lies 15 meV per atom below the crystal. That structure has a formation energy of −2.573 eV per atom and 9.4 Å³ per atom, and is listed with 10 atoms in its primitive cell. On its own mesh of k-points, that structure's gap is 1.9 eV in r²SCAN+U (a full calculation may find another magnetic order, and a gap that differs by about 1 eV).", "The magnetic order is undecided, since the lowest states are too close to rank with confidence.", "The Cu ions lie on a symmetry axis and, by a rough count from the net moment, may have their d level partly filled, and no run started from a Jahn–Teller distortion that alternates from ion to ion. So r²SCAN+U could have missed a gap that needs such a distortion, or an order of the orbitals or charges.", "Occupations of the d shells' natural orbitals, out of 1 for each spin, with U = 3 eV on Cu: Cu, majority 1.00 × 4, 0.99 and minority 1.00 × 3, 0.96, 0.39.", "The electrons with a U may settle in several states, and this is the lowest that a search found in this cell.", "It has no gap, as the valence and conduction bands overlap, by at least 0.68 eV.", "The crystal comes out as a metal with its U, which suits insulators: a U favours moments, and an order of charges or orbitals that would open a gap can be missed."]}, "run_times": {"relaxation_and_ground_state": ["The learned potential PET-MAD, first guess at the structure, which DFT may not use (10 atoms): 10 s on 4 vCPUs (Intel Xeon).", "r²SCAN+U single point, 11 runs: from 6 s (10 atoms, 128 k-points, spin-polarised) to 66 s (10 atoms, 1,024 k-points, spin-polarised) on 4 vCPUs, summing to 3.0 min.", "r²SCAN+U single point, 8 runs (spin-polarised): from 8 s (20 atoms, 144 k-points, light settings) to 82 s (40 atoms, 288 k-points) on 16 vCPUs (AMD EPYC), summing to 3.2 min.", "r²SCAN+U search for the lowest filling of the orbitals, 2 runs (10 atoms, 25 k-points, spin-polarised, light settings): 4 to 6 s each on 4 vCPUs.", "r²SCAN+U relaxation, 5 runs (spin-polarised): from 11 s (10 atoms, 400 k-points, 9 steps) to 42 s (40 atoms, 60 k-points, 6 steps) on 16 vCPUs (AMD EPYC), summing to 1.9 min.", "r²SCAN+U single point with band energies, 4 runs (10 atoms, 1,152 k-points, spin-polarised): from 9 s (bands at 8 k-points) to 23 s (bands at 703 k-points) on 16 vCPUs, summing to 65 s.", "Together these used 1.9 vCPU-hours."]}}